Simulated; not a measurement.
{"formula": "Sb2Se3", "space_group": "Pnma", "property": "band gap", "method": {"name": "HSE06, without phonons or spin–orbit coupling, but for the values that name the coupling", "program": "dft", "known_error": "In our tests on 27 semiconductors to which it gave under 1 eV, HSE06 missed the measured gap by 0.2 eV on average."}, "notes": ["The change that spin–orbit coupling makes to the gap is from HSE06 made self-consistent with it.", "In our tests on 16 gaps under 4 eV, HSE06 with the coupling was 0.2 eV narrower than measured on average, and it can be 1 eV narrower in an ionic crystal.", "Coordinates of k are in the reciprocal axes of the conventional cell.", "The remaining notes are on the crystal's structure and ground state.", "A crystal with this formula and space group has been made, but this one began from another, predicted structure, and needn't have the same arrangement of atoms."], "caution": "The crystal's structure or ground state is in some doubt; see the notes after the results.", "values": {"band_gap_eV": 0.76, "gap_type": "direct", "valence_top_at": "Γ", "conduction_bottom_at": "Γ", "least_direct_gap_eV": 0.76, "band_gap_with_spin_orbit_eV": 0.69, "least_direct_gap_with_spin_orbit_eV": 0.69}, "measured": ["Measured: band gap 1.18 eV (298 K).", "Measured: band gap 1.15 eV.", "Measured: band gap 1.2 eV (300 K).", "Measured: smallest direct gap 1.17 eV (orthorhombic, 298 K)."], "structure": {"cell": {"a": 12.352, "b": 3.83, "c": 12.606}, "sites": [["Sb", "4c", 0.0253, 0.25, 0.2429], ["Sb", "4c", 0.2585, 0.25, 0.0665], ["Se", "4c", 0.3853, 0.25, 0.5311], ["Se", "4c", 0.2333, 0.25, 0.2709], ["Se", "4c", 0.5165, 0.25, 0.8826]], "relaxed_in": "r²SCAN+rVV10", "starting_structure": "a calculated one from the Alexandria database"}, "ground_state": {"method": "r²SCAN+rVV10", "program": "dft", "energy_above_hull_meV_per_atom": 68, "band_gap_eV": 0.5, "band_gap_with_spin_orbit_eV": 0.43, "magnetic_order": "none"}, "notes_on_the_results": {"notes": ["The valence bands are as high at a point near k = (0.22, 0, 0), to within 0.01 eV.", "The remaining notes are on the crystal's structure and ground state.", "The crystal's relaxation moved far from the starting structure.", "The crystal lies 68 meV per atom above another structure of this formula, a measured one (COD 1537807) in space group Pnma too but with its atoms arranged differently."]}, "run_times": {"this_property": ["HSE06 single point with band energies (20 atoms, 32 k-points, bands at 1 k-point): 32 s on 32 vCPUs (AMD EPYC).", "HSE06 single point with band energies (20 atoms, 6 k-points, bands at 1 k-point): 22 s on 16 vCPUs (AMD EPYC).", "HSE06+SOC single point with band energies (20 atoms, 6 k-points, bands at 1 k-point): 75 s on 32 vCPUs (AMD EPYC).", "Together these used 63 vCPU-minutes."]}}